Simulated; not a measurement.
{"formula": "Y3Zn9Ga2", "space_group": "Immm", "property": "Bader charges", "method": {"name": "r²SCAN, with Bader's analysis of the density", "program": "our DFT code", "known_error": "In our tests on over 100 crystals, our DFT code's and VASP's mean charges of an element differed by 0.01 e in the median, and by about 0.3 e at most, in perchlorates, where our DFT code's match a calculation with all the electrons."}, "notes": ["Sites are numbered by element in the order of the structure's list, and are given only where an element's atoms differ by 0.05 e or more.", "A Bader charge is not an oxidation state: in a salt it's usually smaller, and in an alloy it also counts how the atoms share the space.", "Our own script averages the atoms' charges, and gives any maximum of the density on a bond between two like atoms of a non-metal or metalloid to those atoms.", "Electrons between the atoms, as in an electride, count as an atom's unless the density has a maximum there."], "structure": {"cell": {"a": 4.218, "b": 9.444, "c": 12.432}, "sites": [["Y", "2a", 0, 0, 0], ["Y", "4i", 0, 0, 0.3051], ["Zn", "2d", 0.5, 0, 0.5], ["Zn", "8l", 0, 0.2763, 0.141], ["Zn", "8l", 0, 0.3678, 0.3388], ["Ga", "4h", 0, 0.205, 0.5]], "relaxed_in": "r²SCAN", "starting_structure": "a calculated one from the Alexandria database"}, "values": {"mean_charges_e": {"Y": 1.64, "Zn": -0.45, "Ga": -0.44}, "charges_of_unlike_sites_e": {"Zn1": -0.24, "Zn2": -0.41, "Zn3": -0.54}, "mean_basin_volumes_Å3": {"Y": 16.0, "Zn": 17.9, "Ga": 19.2}}, "ground_state": {"method": "r²SCAN", "program": "our DFT code", "energy_above_hull_meV_per_atom": 50, "magnetic_order": "none"}, "run_times": {"this_property": ["Our DFT code, r²SCAN single point with Bader charges (14 atoms, 400 k-points): 18 s on 16 vCPUs (AMD EPYC)."]}}